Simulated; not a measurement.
{"formula": "Rb2TlCl3", "space_group": "Immm", "property": "effective masses", "method": {"name": "r²SCAN+rVV10 without spin–orbit coupling or phonons, as the bare bands' conductivity masses, averaged over each edge's carriers at 300 K", "program": "The DFT code and BoltzTraP2 26.3.1", "known_error": "Without spin–orbit coupling, masses in compounds of Tl, Pb, Bi, Po or At can be far off, and in our tests on two lead chalcogenides were about four times the measured ones or more."}, "notes": ["A carrier's mass is the harmonic mean over directions.", "The distance to the next band is the least at one k-point, among the states within 0.1 eV of the edge.", "Spin–orbit coupling on its heavy atoms can change the masses markedly.", "Values are capped at 50 mₑ. A heavier mass is only rough, and the interpolation's noise can make it far too light.", "Coordinates of k are in the reciprocal axes of the conventional cell.", "The remaining notes are on the crystal's structure and ground state.", "Without spin–orbit coupling, the gap in r²SCAN+rVV10 of a halide of Tl or Pb is typically about 10% too narrow.", "With spin–orbit coupling a gap in r²SCAN+rVV10 is usually too narrow, so it needn't be nearer the real one than the gap without."], "caution": "Some of these results are doubtful; see the notes after them.", "values": {"electron_mass_mₑ": 0.78, "electron_masses_by_direction_mₑ": {"along b": 0.34, "along a": 1.3, "along c": 6.4}, "electron_density_of_states_mass_mₑ": 2.0, "effective_density_of_conduction_states_at_300_K_per_cm3": 6.9e+19, "conduction_bottom_at": "zone-boundary point k = (0, 0.5, 0.5)", "distance_to_the_next_conduction_band_eV": 0.07, "hole_mass_mₑ": 1.2, "hole_masses_by_direction_mₑ": {"along b": 0.42, "along a": 16, "along c": "over 50"}, "hole_density_of_states_mass_mₑ": 7.6, "effective_density_of_valence_states_at_300_K_per_cm3": 5.2e+20, "valence_top_at": "near k = (0.33, 0.5, 0.5)", "distance_to_the_next_valence_band_eV": 1.12}, "structure": {"cell": {"a": 4.584, "b": 6.475, "c": 13.748}, "sites": [["Rb", "4i", 0, 0, 0.3336], ["Tl", "2a", 0, 0, 0], ["Cl", "2d", 0.5, 0, 0.5], ["Cl", "4j", 0.5, 0, 0.1638]], "relaxed_in": "r²SCAN+rVV10", "starting_structure": "a calculated one from the Open Quantum Materials Database"}, "ground_state": {"method": "r²SCAN+rVV10", "program": "dft", "energy_above_hull_meV_per_atom": 16, "magnetic_order": "none"}, "notes_on_the_results": {"notes": ["Holes, whose edge lies at a point near k = (0.33, 0.5, 0.5): 0.42 mₑ along b, 16.5 along a and 570 along c, with a harmonic mean of 1.24. Their density-of-states mass, with all bands and valleys, is 7.59 mₑ. At the edge's own wavevector, the next band lies 1.27 eV lower. Among the states within 0.1 eV of the edge, that vertical distance falls to about 1.12 eV.", "HSE06 puts the valence top at zone-boundary point k = (0.5, 0.5, 0), so the holes' masses may differ from these."]}, "run_times": {"this_property": ["r²SCAN+rVV10 single point with band energies, 2 runs (6 atoms, 48 k-points): 4 s (bands at 1 k-point) and 10 s (bands at 50 k-points) on 4 vCPUs.", "r²SCAN+rVV10 single point with band energies, 5 runs (6 atoms, 48 k-points): from 5 s (bands at 248 k-points) to 9 s (bands at 259 k-points) on 16 vCPUs, summing to 35 s.", "BoltzTraP2, band interpolation and Boltzmann transport (6 atoms, 3 bands, 776 irreducible k-points): 17 s on 4 vCPUs (AMD EPYC).", "Together these used 11 vCPU-minutes."]}}